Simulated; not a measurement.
{"property": "binding energies and charge levels of a defect pair", "host": "wurtzite GaN", "formula": "GaN", "space_group": "P6_3mc", "defect": "In on a site of Ga next to an interstitial Be", "symbol": "In_Ga–Be_i", "method": "The defects' values and the gaps are calculated by DFT, and not measured. The main ones are the hybrid HSE06's, with r²SCAN's beside them where those were obtained. The program is the DFT code, a plane-wave PAW code, at 420 eV, with one mean-value k-point in each supercell. In every functional the cell is held at r²SCAN's lattice, and the host's sites and the distances between them are r²SCAN's. At each charge r²SCAN relaxed many starts in the small cell (sites, bonds made or broken, spins and random moves), and the best of those in the main cell. HSE06 then relaxed the best few at the charges that might be stable, with further starts where a carrier might settle on one atom. Charged cells have Kumagai and Oba's correction (Phys. Rev. B 89, 195205), by our own code, with the static permittivity. Band edges are the perfect crystal's in the same functional, a hybrid's from a coarse mesh plus r²SCAN's change to a fine one, and they aren't shifted to the measured gap. As a check of the size, r²SCAN's lowest structures were relaxed again in the large cell. There is no spin–orbit coupling, dispersion term or vibrational energy. Each run's spin is collinear and fixed. Open shells with no net spin were tried only on dangling bonds in a covalent crystal, or where some moments had turned over by themselves. Holes on separate anions were mostly tried only with parallel spins, so their net spin is undecided.", "known_error": "Against 60 measured levels of pairs, most of them in Si and none a deep one in an oxide, this method's HSE06 missed by 0.09 eV on average and by at most 0.42, so close levels or spins may be in the wrong order, and 14 of the 60 came out metastable or at or beyond a band's edge. Against 18 measured binding energies HSE06 missed by 0.21 eV on average and by at most 0.74, nearly always binding too strongly. Other functionals' values weren't checked against measurements. Levels in wide-gap oxides and nitrides are probably less sure, since they move with the share of exact exchange. The large cell moved about 95% of r²SCAN's levels and bindings by 0.09 eV or less, though it tends to move a layered host's further. Searching 61 defects again, with three times the random moves, found a lower state in HSE06 for 5 of them, by 0.2 to 0.5 eV, and at 7 of 183 stable charges.", "definitions": "The two parts are nearest neighbours of their kinds of site, and an interstitial lies beside its partner or on an atom beside it. A binding energy is the separate parts' energy less the pair's, so it's positive where they attract. At a fixed charge the parts share it in the cheapest way that their counted states allow, which may leave a hole (h⁺) or an electron (e⁻) to the crystal. At a given Fermi level each has its own stable charge, and electrons come and go at that level. A neutral defect is the lowest of its neutral state and its charged ones with their carriers given to the crystal, at the band's edge or self-trapped. Each charge has the lowest sites, shape and spin that were found for it, so a level may join states on unlike sites. Levels are thermodynamic. Stable charges, structures and unlabelled values are HSE06's. A level at or just beyond an edge is of a localised state, and may lie inside the real gap, above all where HSE06's is too narrow. Another functional's values are for the same charges, from its own valence band, and may lie outside its own gap. They're left out where no such state was obtained in it, or its lowest isn't counted. A state isn't counted if a carrier has over 30% of its weight spread on the far half of the atoms, so shallow, hydrogen-like levels are missing, and such a donor or acceptor shows as charged across the gap. Nor is one in which the host breaks down at an extreme charge, by joining its anions with more holes than the parts bring or by further atoms leaving their sites, though most that have a milder charge's shape do count, as do most pairs with v_O at +2. Such states weren't searched in full. A state's energy is its cell's less the perfect cell's, with its electrons exchanged at the valence band's top and no reservoir for its atoms. Its nearest atoms are in Å from its middle. An atom's moment is the spin in its share of the cell, which can be a neighbour's dangling bond's. A small v is a vacancy.", "notes_with_values_in_HSE06_unless_they_name_another_method": [], "band_gap_eV": {"HSE06": 3.2, "r2SCAN": 2.35}, "binding_energies": {"at_fixed_charge": [{"reaction": "In_Ga(0) + Be_i(+2) → In_Ga–Be_i(+2)", "binding_eV": {"HSE06": 0.3, "r2SCAN": 0.3, "r2SCAN_in_the_large_cell": 0.3}}], "by_fermi_level_in_HSE06": [{"fermi_level": "the valence band's top", "reaction": "In_Ga(0) + Be_i(+2) → In_Ga–Be_i(+2)", "binding_eV": {"HSE06": 0.3}}, {"fermi_level": "mid-gap", "reaction": "In_Ga(0) + Be_i(+2) → In_Ga–Be_i(+2)", "binding_eV": {"HSE06": 0.3}}, {"fermi_level": "the conduction band's bottom", "reaction": "In_Ga(0) + Be_i(+2) → In_Ga–Be_i(+2)", "binding_eV": {"HSE06": 0.3}}], "between_neutral_defects_in_HSE06": {"binding_eV": {"HSE06": 0.3}, "with_their_carriers_in_the_crystal": ["In_Ga–Be_i(+2)", "Be_i(+2)"]}}, "stable_charges_in_HSE06": [2], "charge_transition_levels": [], "parts_alone": {"In_Ga": {"stable_charges_in_HSE06": [0], "charge_transition_levels": []}, "Be_i": {"stable_charges_in_HSE06": [2], "charge_transition_levels": []}}, "states": [{"method": "HSE06", "charge": 2, "stable_for_fermi_levels_eV": [0.0, 3.2], "net_spin_μB": 0, "structure": "One Be lies between the sites, with 3 N at 1.63 to 1.67 Å and 5 Ga at 2.24 to 2.57 Å. One In lies on a 4-fold site of Ga, with 4 N at 2.09 to 2.21 Å. Those two atoms are 3.82 Å apart.", "energy_eV": {"HSE06": -1911.72}, "of_which_Kumagai_Oba_correction_eV": 0.857, "nearest_atoms": ["Be 1.61 0.93 -0.44", "In -1.61 -0.93 0.44", "N 0.21 0.12 -0.24", "N 3.03 0.08 -0.20", "N 1.58 2.58 -0.19", "N -1.62 -2.91 -0.23", "N -3.33 0.06 -0.23", "N -1.62 -0.93 2.54", "Ga 3.33 1.92 0.60", "Ga 1.59 -1.11 0.58", "Ga -0.17 1.93 0.58", "Ga 3.17 -0.04 -2.24", "Ga 1.55 2.77 -2.23", "Ga -0.04 -0.02 -2.25"], "next_state_found": {"method": "HSE06", "higher_by_eV": {"HSE06": 0.31}, "net_spin_μB": 0, "structure": "One Be lies between the sites, with 3 N at 1.67 Å, 3 Ga at 2.25 to 2.26 Å and 1 In at 2.68 Å. One In lies on a 4-fold site of Ga, with 4 N at 2.06 to 2.19 Å and 1 Be at 2.68 Å. Those two atoms are 2.68 Å apart."}}, {"method": "HSE06", "charge": 1, "stable_for_fermi_levels_eV": null, "net_spin_μB": 1, "structure": "One In lies on a 4-fold site of Ga, with 4 N at 2.09 to 2.24 Å and 1 Be at 2.46 Å. One Be lies between the sites, with 3 N at 1.74 to 1.77 Å, 5 Ga at 2.30 to 2.49 Å and 1 In at 2.46 Å. Those two atoms are 2.46 Å apart. Its largest moments, in μB, are 0.32 on Be.", "energy_eV": {"HSE06": -1908.298}, "of_which_Kumagai_Oba_correction_eV": 0.274}, {"method": "HSE06", "charge": 0, "stable_for_fermi_levels_eV": null, "net_spin_μB": 0, "structure": "One In lies on a 4-fold site of Ga, with 3 N at 2.11 to 2.18 Å and 1 Ga at 2.46 Å. One Be lies between the sites, with 3 N at 1.54 to 1.82 Å and 3 Ga at 2.15 to 2.36 Å. Those two atoms are 3.91 Å apart. Of the host's other atoms, these have drawn apart: N–Ga from 1.95 to 3.06 Å.", "energy_eV": {"HSE06": -1904.842}, "of_which_Kumagai_Oba_correction_eV": 0}], "search": {"charges_tried": [0, 1, 2, 3, 4], "r2SCAN_relaxations_in_the_small_cell": 286, "r2SCAN_relaxations_in_the_main_cell": 18, "HSE06_relaxations": 9}, "host_crystal": {"lattice": "relaxed in r²SCAN", "primitive_cell_Å": ["3.1830 0.0000 0.0000", "-1.5915 2.7566 0.0000", "0.0000 0.0000 5.1833"], "atoms_Å": ["Ga 0.0000 1.8377 0.0001", "Ga 1.5915 0.9189 2.5917", "N 0.0000 1.8377 1.9530", "N 1.5915 0.9189 4.5447"], "static_permittivity_in_r2SCAN_xx_yy_zz": [9.6, 9.6, 10.6], "supercells": {"small": {"atoms": 72, "nearest_image_Å": 9.9}, "main": {"atoms": 156, "nearest_image_Å": 12.6, "matrix": [[3, -1, 1], [-2, -3, 2], [1, -2, -2]], "k_point": [0.23, 0.27, 0.25]}, "large": {"atoms": 312, "nearest_image_Å": 16.4}}}, "run_times": ["search of many r²SCAN relaxations, four at a time, in the small cell, 8 runs (72 to 73 atoms): 618 to 1,441 s each on 16 vCPUs (AMD EPYC).", "r²SCAN relaxation, in the main cell, 19 runs: 49 to 185 s each on 8 vCPUs (AMD EPYC).", "HSE06 band edges, in the primitive cell (4 atoms): 11 s on 32 vCPUs (AMD EPYC).", "r²SCAN band edges, in the primitive cell, 2 runs (4 atoms): 6 to 9 s each on 32 vCPUs (AMD EPYC).", "HSE06 relaxation, in the main cell, 10 runs: 6 to 14 s each on one H100.", "r²SCAN relaxation, in the large cell: 58 s on 32 vCPUs (AMD EPYC).", "r²SCAN relaxation, in the large cell: 6 s on one H100."]}